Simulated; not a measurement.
{"formula": "SrCaMgSi2O7", "space_group": "P2_1", "property": "dielectric response", "method": {"name": "r²SCAN perturbation theory, at 0 K", "program": "dft", "known_error": "In our tests against measurements, in r²SCAN, electronic permittivities of main-group and closed-shell compounds were typically 4% too high (65 crystals), and static ones under 20 were 4% off (85, mostly measured at room temperature)."}, "notes": ["The indices and the reflectance, at normal incidence, hold well below the gap and above the vibrations, and the polarisability is by Clausius and Mossotti's relation. A single permittivity is a mean over directions, and the single index and the reflectance follow from the mean electronic permittivity. The principal indices are listed lowest first, and the birefringence is their spread.", "Tensors have x along a and y in the plane of a and b, and a Born tensor is that of the atom at its site's listed position, with a row for each direction of the field. An element's sites are numbered in the structure's order.", "The listed frequencies are harmonic, at Γ and transverse, with each degenerate set given once. Stability away from Γ wasn't calculated.", "The static permittivity is for a cell that keeps its shape, so it leaves out any part from a piezoelectric strain.", "The remaining notes are on the crystal's structure and ground state.", "The gap in r²SCAN is typically 20 to 30% too narrow, by our tests."], "structure": {"cell": {"a": 5.075, "b": 7.948, "c": 7.895, "beta": 91.08}, "sites": [["Sr", "2a", 0.0132, 0, 0.0874], ["Ca", "2a", -0.005, 0.6573, 0.4153], ["Mg", "2a", 0.4963, 0.8335, 0.7464], ["Si", "2a", 0.4296, 0.4766, 0.6015], ["Si", "2a", 0.4448, 0.1958, 0.8803], ["O", "2a", 0.2395, 0.696, 0.1216], ["O", "2a", 0.255, 0.9834, 0.3997], ["O", "2a", 0.2777, 0.4168, 0.429], ["O", "2a", 0.2941, 0.0247, 0.8207], ["O", "2a", 0.2835, 0.6486, 0.6606], ["O", "2a", 0.3112, 0.2546, 0.056], ["O", "2a", 0.3258, 0.3344, 0.7402]], "relaxed_in": "r²SCAN", "starting_structure": "a calculated one from the Materials Project"}, "values": {"static_permittivity": 9.0, "electronic_permittivity": 2.73, "ionic_permittivity": 6.26, "refractive_index": 1.65, "principal_refractive_indices": [1.647, 1.65, 1.66], "birefringence": 0.013, "reflectance_below_the_gap": 0.06, "electronic_polarisability_Å3_per_formula_unit": 13.9, "static_permittivity_tensor": [[6.99, 0, -0.46], [0, 10.0, 0], [-0.46, 0, 9.97]], "electronic_permittivity_tensor": [[2.76, 0, 0], [0, 2.71, 0], [0, 0, 2.72]], "born_charges_e": [{"site": "Sr", "mean": 2.43, "tensor": [[2.48, 0.04, -0.02], [0.14, 2.39, -0.29], [-0.13, -0.28, 2.42]]}, {"site": "Ca", "mean": 2.39, "tensor": [[2.51, -0.04, 0.04], [-0.15, 2.29, -0.27], [0.16, -0.27, 2.36]]}, {"site": "Mg", "mean": 1.94, "tensor": [[1.59, 0, 0], [0, 2.13, 0.01], [0.01, -0.03, 2.1]]}, {"site": "Si1", "mean": 2.83, "tensor": [[2.98, -0.01, 0.02], [0.06, 2.77, -0.11], [-0.04, -0.11, 2.73]]}, {"site": "Si2", "mean": 2.84, "tensor": [[3.0, 0.04, -0.04], [-0.01, 2.74, -0.08], [0.02, -0.05, 2.79]]}, {"site": "O1", "mean": -1.77, "tensor": [[-2.25, 0.02, 0], [-0.02, -1.54, -0.09], [-0.04, -0.08, -1.51]]}, {"site": "O2", "mean": -1.76, "tensor": [[-2.26, 0.08, 0.01], [0.11, -1.46, -0.11], [0.05, -0.12, -1.57]]}, {"site": "O3", "mean": -1.73, "tensor": [[-1.63, 0.07, -0.09], [0.05, -1.65, -0.09], [-0.19, -0.16, -1.92]]}, {"site": "O4", "mean": -1.76, "tensor": [[-1.62, -0.09, 0], [-0.2, -1.95, -0.17], [0, -0.07, -1.7]]}, {"site": "O5", "mean": -1.75, "tensor": [[-1.65, 0.1, -0.03], [0.18, -1.96, -0.17], [-0.03, -0.09, -1.65]]}, {"site": "O6", "mean": -1.76, "tensor": [[-1.61, -0.03, 0.11], [-0.03, -1.66, -0.08], [0.19, -0.18, -2.02]]}, {"site": "O7", "mean": -1.89, "tensor": [[-1.56, 0, 0], [0.01, -2.09, 0.76], [0, 0.75, -2.04]]}], "infrared_active_frequencies_cm-1": [66, 77, 87, 98, 118, 127, 135, 140, 148, 158, 161, 164, 171, 176, 189, 196, 205, 208, 210, 211, 223, 224, 237, 250, 254, 266, 270, 275, 305, 308, 314, 316, 355, 358, 369, 388, 391, 440, 443, 460, 462, 471, 481, 486, 503, 509, 523, 572, 575, 593, 608, 611, 624, 653, 671, 848, 849, 906, 909, 925, 931, 933, 974, 975, 993, 999, 1005, 1014, 1016], "permittivity_that_each_adds": [0.22, 0.02, 0.03, 0.13, 0.06, 1.36, 0.22, 0.92, 0.03, 0.05, 0.26, 0.0, 0.32, 0.08, 0.02, 0.0, 0.0, 0.14, 0.17, 0.01, 0.02, 0.08, 0.17, 0.02, 0.07, 0.07, 0.3, 0.01, 0.08, 0.0, 0.0, 0.07, 0.01, 0.01, 0.03, 0.11, 0.12, 0.0, 0.0, 0.21, 0.2, 0.03, 0.03, 0.01, 0.0, 0.0, 0.0, 0.01, 0.01, 0.0, 0.02, 0.01, 0.09, 0.0, 0.0, 0.05, 0.04, 0.0, 0.02, 0.02, 0.08, 0.06, 0.02, 0.01, 0.01, 0.0, 0.12, 0.01, 0.01], "other_optical_frequencies_cm-1": [], "highest_polar_longitudinal_frequency_cm-1": 1086}, "ground_state": {"method": "r²SCAN", "program": "dft", "energy_above_hull_meV_per_atom": 11, "magnetic_order": "none"}, "notes_on_the_results": {"notes": ["Of the 6.26 that the ions add to the mean permittivity, 1.36 comes from the vibration at 127 cm⁻¹ (kinetic energy 49% O and 31% Ca) and 0.92 from that at 140 cm⁻¹ (38% Sr, 35% O, 14% Ca and 10% Si). The lowest vibration that adds 0.1 or more is at 66 cm⁻¹ (49% O and 32% Ca), and adds 0.22. The polar vibrations' mean frequency, weighted by what each adds and taken over inverse squares, is 151 cm⁻¹.", "The lowest optical vibration's kinetic energy is 49% O and 32% Ca, and the highest one's 76% O and 24% Si."]}, "run_times": {"this_property": ["r²SCAN DFPT Γ-point phonons, permittivity and Born charges with their ground state (24 atoms, 36 k-points, further k-points of its own for the field's response): 57 s on 16 vCPUs (AMD EPYC)."]}}